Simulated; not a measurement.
{"formula": "CaAuGe", "space_group": "Imm2", "property": "plasma frequency and Fermi velocity", "method": {"name": "r²SCAN", "program": "The DFT code and BoltzTraP2 26.3.1", "known_error": "In our tests on 28 metals, its plasma frequencies missed the measured ones by 13% in the median and were mostly too high, most of all in the magnets Fe and FeSn, at 1.7 and 2.6 times the measured."}, "notes": ["BoltzTraP2 interpolated the bands from 317 irreducible k-points. The sums over the Fermi surface are at 300 K, without spin–orbit coupling. The plasma frequency is Drude's, unscreened. All electrons are taken to have one mean free path λ, which isn't calculated. Correlations that make electrons heavier are left out."], "structure": {"cell": {"a": 4.54, "b": 7.076, "c": 7.831}, "sites": [["Ca", "2a", 0, 0, 0], ["Ca", "2b", 0, 0.5, 0.0655], ["Au", "4d", 0, 0.224, 0.3685], ["Ge", "4d", 0, 0.3096, 0.7009]], "relaxed_in": "r²SCAN", "starting_structure": "a calculated one from the Open Quantum Materials Database"}, "values": {"plasma_frequency_eV": 3.43, "rms_fermi_velocity_1e5_m_per_s": 5.89, "resistivity_times_mean_free_path_1e-16_ohm_m2": 27.5, "lowest_plasma_frequency_eV": 3.17, "highest_plasma_frequency_eV": 3.63, "resistivity_times_mean_free_path_along_best_axis_1e-16_ohm_m2": 20.6, "resistivity_times_mean_free_path_along_worst_axis_1e-16_ohm_m2": 37.7}, "ground_state": {"method": "r²SCAN", "program": "dft", "energy_above_hull_meV_per_atom": 0, "magnetic_order": "none"}, "notes_on_the_results": {"notes": ["The plasma frequency is 3.63 eV along b, 3.48 along a and 3.17 along c, with a root mean square of 3.43. On their own k-mesh, these sums have 0.27 states per eV and atom at the Fermi level.", "The resistivity times λ is 20.6 × 10⁻¹⁶ Ω m² along b, 29.2 along a and 37.7 along c, with a harmonic mean of 27.5."]}, "run_times": {"this_property": ["r²SCAN single point with band energies (6 atoms, 360 k-points, bands at 106 k-points): 29 s on 4 vCPUs (AMD EPYC).", "r²SCAN single point with band energies, 2 runs (6 atoms, 360 k-points): 14 s (bands at 317 k-points) and 14 s (bands at 320 k-points) on 16 vCPUs (AMD EPYC).", "BoltzTraP2, band interpolation and Boltzmann transport, 2 runs (6 atoms, 4 bands): 5 s (106 irreducible k-points) and 6 s (317 irreducible k-points) on 4 vCPUs (AMD EPYC).", "Together these used 10 vCPU-minutes."]}}